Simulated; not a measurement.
{"formula": "Rb2Pb2Se2S", "space_group": "C2/m", "property": "refractive index and optical absorption", "method": {"name": "r²SCAN+rVV10 by independent particles, moved to HSE06's gap, without excitons, local fields, phonons or spin–orbit coupling", "program": "dft", "known_error": "In our tests on 54 crystals with direct gaps over 1.2 eV, it missed the refractive index measured below the gap by 3% on average, while Abbe numbers were about a quarter too high, and absorption near the edge was often only half the measured."}, "notes": ["If p, d or f levels of Pb form a band edge, spin–orbit coupling mixes them, which can brighten a weak or forbidden transition, though not one that parity forbids, and can shrink the spread between polarisations.", "The onsets share the error of HSE06's gap. In our tests on 56 compounds of Tl, Pb or Bi, HSE06 without spin–orbit coupling missed the measured gap by 0.5 eV on average, and was usually too wide.", "Coordinates of k are in the reciprocal axes of the conventional cell.", "The remaining notes are on the crystal's structure and ground state.", "Without spin–orbit coupling, the gap in r²SCAN+rVV10 of a compound of Pb, Bi or Po can be far wider than the real one, as it is in PbTe and Bi₂Te₃.", "With spin–orbit coupling a gap in r²SCAN+rVV10 is usually too narrow, so it needn't be nearer the real one than the gap without."], "caution": "Some of these results are doubtful; see the notes after them.", "structure": {"cell": {"a": 15.063, "b": 4.63, "c": 8.047, "beta": 117.14}, "sites": [["Rb", "4i", 0.4622, 0, 0.2485], ["Pb", "4i", 0.2003, 0, 0.2679], ["Se", "4i", 0.1531, 0, 0.5633], ["S", "2a", 0, 0, 0]], "relaxed_in": "r²SCAN+rVV10", "starting_structure": "a calculated one from the Alexandria database"}, "values": {"refractive_index_at_long_wavelengths": 2.49, "electronic_permittivity": 6.22, "refractive_index_at_589_nm": 3.0, "refractive_index_at_589_nm_by_polarisation": {"at 26° from c": 2.52, "along b": 2.75, "at 53° from a": 3.62}, "birefringence_at_long_wavelengths": 0.458, "birefringence_at_589_nm": 1.103, "abbe_number": null, "onset_of_direct_absorption_at_1_per_μm_eV": 1.99, "onset_above_band_gap_eV": 0.48, "onset_of_direct_absorption_at_10_per_μm_eV": 2.35, "direct_absorption_at_589_nm_per_μm": 3.6, "efficiency_of_an_ideal_solar_cell_0.5_μm_thick_by_direct_absorption_percent": 17.7}, "ground_state": {"method": "r²SCAN+rVV10", "program": "dft", "energy_above_hull_meV_per_atom": 73, "magnetic_order": "none"}, "notes_on_the_results": {"notes": ["Every transition is moved up by 0.43 eV, which makes the least direct gap 1.83 eV, as in HSE06. The band gap in HSE06 is 1.50 eV, and without phonons nothing is absorbed between the two.", "The transition across r²SCAN+rVV10's least direct gap, at a point near k = (0, 0.11, 0.5), is weak: its Kane energy 2|p|²/m is 0.05 eV, as a mean over polarisations. The first transition at that point whose mean Kane energy is 1 eV or more lies 1.04 eV higher.", "Some polarisation reaches 1 per μm at 1.85 eV, and at 2.29 eV all of them do, a spread of 0.44 eV. The first polarisation lies at 29° from a and the last along b, 90° apart.", "Up to 9 eV, the mean ε₂, smoothed by 0.1 eV, has 5 peaks, of which the lowest in energy and the most prominent are 3.9 at 2.6 eV, 6.3 at 3.7 eV, 11 at 4.5 eV and 8.2 at 5.6 eV.", "Light of 589 nm lies above the direct gap, so the index there is the real part of a complex one, which we haven't tested and which can change fast with the wavelength. The mean index rises by 0.1424 from 656 to 486 nm, for an Abbe number of 14.0, which doesn't count, since the crystal absorbs at or near those wavelengths.", "Sunlight (AM1.5G) offers 28.8 mA/cm² above the band gap of 1.50 eV, of which a film 500 nm thick on a mirror, with no reflection at its front, absorbs 16.2 by direct transitions. With only the radiative loss of a perfect absorber with that gap, a film's efficiency would be 17.7%. With so indirect a gap a real film also absorbs with a phonon's help, as silicon does, and could be far more efficient.", "Spin–orbit coupling, which is left out, narrows the least direct gap by 0.38 eV, and may move the onsets by as much. The absorption at 589 nm could then be much stronger. A solar cell's efficiency could be far from this one."]}, "run_times": {"this_property": ["HSE06 single point with band energies (7 atoms, 72 k-points, bands at 8 k-points): 24 s on 16 vCPUs (Intel Xeon).", "r²SCAN+rVV10 single point with independent-particle optics (7 atoms, 72 k-points, 36-point k-mesh for the optics, 85 bands, k·p interpolation between the k-points): 61 s on 4 vCPUs (Intel Xeon).", "r²SCAN+rVV10 single point with independent-particle optics (7 atoms, 72 k-points, 1 k-point for the optics, 13 empty bands): 39 s on 4 vCPUs (Intel Xeon).", "Together these used 13 vCPU-minutes."]}}